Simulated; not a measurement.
{"material": "amorphous Y₀.₇Zr₀.₃O₁.₆₅ on GaN", "family": "amorphous insulators on GaN and silicon carbide", "design": {"channel": "GaN", "host": "Y", "guest": "Zr", "share": 0.3, "nitrogen": 0}, "what": "one periodic stack of amorphous Y₀.₇Zr₀.₃O₁.₆₅ and GaN(0001), with two interfaces", "formula": "Ga120Y28Zr12H18N120O75", "method": "Quenched from the melt with the learned potential PET-MAD, and partly relaxed in r²SCAN with the channel's inner planes held. The barriers use this stack's line-up, HSE06 edges for the channel, and dielectric-dependent PBE0 edges for the vibrating glass. The channel is two mirrored halves, whose backs are capped with hydrogen and face each other across a gap.", "check_against_measurements": {"summary": "Barriers for holes were compared with 18 photoemission values from three groups, mostly of simple oxides on GaN. A change of insulator within one group's values was 0.63 eV off, against 1.03 eV for predicting no change, but among the metal oxides alone it was hardly better than predicting no change. Barriers for electrons failed the same check (1.6 eV off, no better than no change), and oxynitrides, the interface's own dipole and the other properties are unchecked.", "properties": {"barrier for holes": {"bar": "missed, with an error in a change of 0.63 eV, where 0.5 was allowed and predicting no change gives 1.03", "least_change_taken_as_resolved": "0.65 eV"}}, "failed": {"barrier for electrons": "an error in a change of 1.63 eV, against a bar of 0.50 and 1.60 for predicting no change"}}, "known_limit": "Against 12 measured cases on GaN and SiC, ten of this method's conduction edges were within about 0.8 eV, as often high as low. MgO's was about 3 eV too low, and that of an oxide of Al and Ti 1.5 eV too high. So a change in the barrier for electrons between insulators was no better than predicting none.", "caveats": ["By our own rule, a cell is partly crystallised if its cations' strongest Bragg peak is over half a perfect crystal's. Glassy ones have 0.15 to 0.4 of it, and some lie between.", "The hybrid's gaps of these glasses can miss those of real films by about 2 eV either way. Silica's is 9.9 eV against a measured 8.9 (Afanas'ev and Stesmans, 2000), and MgO's barriers on GaN are 2.3 eV for holes and 0.1 for electrons, against a measured 1.2 and 2.8 (Supardan and colleagues, 2019)."], "quench_ps": 13.8, "partly_crystallised": false, "strongest_bragg_peak_of_the_cations": 0.367, "barriers_ev": {"electrons": 1.325, "holes": 1.551}, "r2scan_gap_at_one_k_point_ev": 2.045, "largest_force_left_ev_angstrom": 0.052, "structure_from_learned_potential": {"lattice_angstrom": [[9.567, 5.524, 0.0], [-9.567, 5.524, 0.0], [0.0, 0.0, 47.851]], "sites_fractional": [["Ga", 0.997, 0.5001, 0.5893], ["Ga", 0.1664, 0.8479, 0.5867], ["Ga", 0.9877, 0.9931, 0.5855], ["Ga", 0.1547, 0.3252, 0.588], ["Ga", 0.3247, 0.6592, 0.5876], ["Ga", 0.3285, 0.1685, 0.5852], ["Ga", 0.4999, 0.4995, 0.5855], ["Ga", 0.6568, 0.8273, 0.5862], ["Ga", 0.4936, 0.9927, 0.5862], ["Ga", 0.6671, 0.3367, 0.5876], ["Ga", 0.8394, 0.67, 0.5849], ["Ga", 0.8231, 0.1584, 0.5876], ["N", 0.1619, 0.671, 0.575], ["N", 0.3347, 0.0054, 0.5721], ["N", 0.1579, 0.1623, 0.5732], ["N", 0.3259, 0.4919, 0.5737], ["N", 0.4906, 0.8257, 0.5726], ["N", 0.4989, 0.3326, 0.5728], ["N", 0.6674, 0.6663, 0.5728], ["N", 0.8234, 0.9955, 0.5725], ["N", 0.661, 0.165, 0.574], ["N", 0.8329, 0.4981, 0.573], ["N", 0.9986, 0.8367, 0.5711], ["N", 0.9919, 0.3303, 0.5745], ["Ga", 0.1657, 0.6673, 0.5334], ["Ga", 0.3335, 0.0005, 0.5319], ["Ga", 0.1655, 0.1664, 0.5323], ["Ga", 0.3321, 0.4988, 0.5327], ["Ga", 0.4986, 0.8322, 0.5322], ["Ga", 0.5004, 0.3332, 0.5322], ["Ga", 0.6672, 0.6669, 0.5321], ["Ga", 0.832, 0.9997, 0.532], ["Ga", 0.666, 0.1667, 0.5329], ["Ga", 0.8337, 0.4992, 0.5324], ["Ga", 0.0002, 0.834, 0.5313], ["Ga", 0.9989, 0.3332, 0.5331], ["N", 0.0, 0.5, 0.5187], ["N", 0.1667, 0.8333, 0.5187], ["N", 0.0, 0.0, 0.5187], ["N", 0.1667, 0.3333, 0.5187], ["N", 0.3333, 0.6667, 0.5187], ["N", 0.3333, 0.1667, 0.5187], ["N", 0.5, 0.5, 0.5187], ["N", 0.6667, 0.8333, 0.5187], ["N", 0.5, 0.0, 0.5187], ["N", 0.6667, 0.3333, 0.5187], ["N", 0.8333, 0.6667, 0.5187], ["N", 0.8333, 0.1667, 0.5187], ["Ga", 0.0, 0.5, 0.4778], ["Ga", 0.1667, 0.8333, 0.4778], ["Ga", 0.0, 0.0, 0.4778], ["Ga", 0.1667, 0.3333, 0.4778], ["Ga", 0.3333, 0.6667, 0.4778], ["Ga", 0.3333, 0.1667, 0.4778], ["Ga", 0.5, 0.5, 0.4778], ["Ga", 0.6667, 0.8333, 0.4778], ["Ga", 0.5, 0.0, 0.4778], ["Ga", 0.6667, 0.3333, 0.4778], ["Ga", 0.8333, 0.6667, 0.4778], ["Ga", 0.8333, 0.1667, 0.4778], ["N", 0.1667, 0.6667, 0.4644], ["N", 0.3333, 1.0, 0.4644], ["N", 0.1667, 0.1667, 0.4644], ["N", 0.3333, 0.5, 0.4644], ["N", 0.5, 0.8333, 0.4644], ["N", 0.5, 0.3333, 0.4644], ["N", 0.6667, 0.6667, 0.4644], ["N", 0.8333, 1.0, 0.4644], ["N", 0.6667, 0.1667, 0.4644], ["N", 0.8333, 0.5, 0.4644], ["N", 0.0, 0.8333, 0.4644], ["N", 1.0, 0.3333, 0.4644], ["Ga", 0.1667, 0.6667, 0.4235], ["Ga", 0.3333, 1.0, 0.4235], ["Ga", 0.1667, 0.1667, 0.4235], ["Ga", 0.3333, 0.5, 0.4235], ["Ga", 0.5, 0.8333, 0.4235], ["Ga", 0.5, 0.3333, 0.4235], ["Ga", 0.6667, 0.6667, 0.4235], ["Ga", 0.8333, 1.0, 0.4235], ["Ga", 0.6667, 0.1667, 0.4235], ["Ga", 0.8333, 0.5, 0.4235], ["Ga", 0.0, 0.8333, 0.4235], ["Ga", 1.0, 0.3333, 0.4235], ["N", 0.0, 0.5, 0.4102], ["N", 0.1667, 0.8333, 0.4102], ["N", 0.0, 0.0, 0.4102], ["N", 0.1667, 0.3333, 0.4102], ["N", 0.3333, 0.6667, 0.4102], ["N", 0.3333, 0.1667, 0.4102], ["N", 0.5, 0.5, 0.4102], ["N", 0.6667, 0.8333, 0.4102], ["N", 0.5, 0.0, 0.4102], ["N", 0.6667, 0.3333, 0.4102], ["N", 0.8333, 0.6667, 0.4102], ["N", 0.8333, 0.1667, 0.4102], ["Ga", 0.0, 0.5, 0.3693], ["Ga", 0.1667, 0.8333, 0.3693], ["Ga", 0.0, 0.0, 0.3693], ["Ga", 0.1667, 0.3333, 0.3693], ["Ga", 0.3333, 0.6667, 0.3693], ["Ga", 0.3333, 0.1667, 0.3693], ["Ga", 0.5, 0.5, 0.3693], ["Ga", 0.6667, 0.8333, 0.3693], ["Ga", 0.5, 0.0, 0.3693], ["Ga", 0.6667, 0.3333, 0.3693], ["Ga", 0.8333, 0.6667, 0.3693], ["Ga", 0.8333, 0.1667, 0.3693], ["N", 0.1667, 0.6667, 0.3559], ["N", 0.3333, 1.0, 0.3559], ["N", 0.1667, 0.1667, 0.3559], ["N", 0.3333, 0.5, 0.3559], ["N", 0.5, 0.8333, 0.3559], ["N", 0.5, 0.3333, 0.3559], ["N", 0.6667, 0.6667, 0.3559], ["N", 0.8333, 1.0, 0.3559], ["N", 0.6667, 0.1667, 0.3559], ["N", 0.8333, 0.5, 0.3559], ["N", 0.0, 0.8333, 0.3559], ["N", 1.0, 0.3333, 0.3559], ["H", 0.3333, 1.0, 0.3346], ["H", 0.1667, 0.1667, 0.3346], ["H", 0.3333, 0.5, 0.3346], ["H", 0.5, 0.8333, 0.3346], ["H", 0.6667, 0.6667, 0.3346], ["H", 0.6667, 0.1667, 0.3346], ["H", 0.8333, 0.5, 0.3346], ["H", 0.0, 0.8333, 0.3346], ["H", 1.0, 0.3333, 0.3346], ["Ga", 0.995, 0.5038, 0.0025], ["Ga", 0.1654, 0.831, 0.9988], ["Ga", 0.0004, 0.0006, 0.0069], ["Ga", 0.1687, 0.3355, 0.9999], ["Ga", 0.336, 0.665, 0.0003], ["Ga", 0.3384, 0.166, 0.9981], ["Ga", 0.4963, 0.4934, 0.001], ["Ga", 0.6679, 0.8377, 0.0003], ["Ga", 0.5032, 0.0003, 0.9982], ["Ga", 0.666, 0.3324, 0.9994], ["Ga", 0.8259, 0.6657, 0.9999], ["Ga", 0.8371, 0.1732, 0.9981], ["N", 0.1679, 0.6674, 0.0134], ["N", 0.3331, 0.9974, 0.0118], ["N", 0.1703, 0.1672, 0.0126], ["N", 0.3322, 0.4981, 0.0144], ["N", 0.5009, 0.8358, 0.0136], ["N", 0.4991, 0.3292, 0.014], ["N", 0.6622, 0.6673, 0.0134], ["N", 0.8356, 0.0053, 0.0135], ["N", 0.6685, 0.1653, 0.0128], ["N", 0.8269, 0.501, 0.0143], ["N", 0.9989, 0.8319, 0.0132], ["N", 0.0017, 0.337, 0.0132], ["Ga", 0.1677, 0.6671, 0.0542], ["Ga", 0.3338, 0.9998, 0.0533], ["Ga", 0.1696, 0.1689, 0.0546], ["Ga", 0.3335, 0.5003, 0.0545], ["Ga", 0.4999, 0.8342, 0.0541], ["Ga", 0.5004, 0.3327, 0.0542], ["Ga", 0.6659, 0.6666, 0.0541], ["Ga", 0.8318, 0.001, 0.0548], ["Ga", 0.6666, 0.1662, 0.0536], ["Ga", 0.8316, 0.4994, 0.0546], ["Ga", 0.0001, 0.8312, 0.0548], ["Ga", 1.0, 0.3333, 0.054], ["N", 0.0, 0.5, 0.0677], ["N", 0.1667, 0.8333, 0.0677], ["N", 0.0, 0.0, 0.0677], ["N", 0.1667, 0.3333, 0.0677], ["N", 0.3333, 0.6667, 0.0677], ["N", 0.3333, 0.1667, 0.0677], ["N", 0.5, 0.5, 0.0677], ["N", 0.6667, 0.8333, 0.0677], ["N", 0.5, 0.0, 0.0677], ["N", 0.6667, 0.3333, 0.0677], ["N", 0.8333, 0.6667, 0.0677], ["N", 0.8333, 0.1667, 0.0677], ["Ga", 0.0, 0.5, 0.1086], ["Ga", 0.1667, 0.8333, 0.1086], ["Ga", 0.0, 0.0, 0.1086], ["Ga", 0.1667, 0.3333, 0.1086], ["Ga", 0.3333, 0.6667, 0.1086], ["Ga", 0.3333, 0.1667, 0.1086], ["Ga", 0.5, 0.5, 0.1086], ["Ga", 0.6667, 0.8333, 0.1086], ["Ga", 0.5, 0.0, 0.1086], ["Ga", 0.6667, 0.3333, 0.1086], ["Ga", 0.8333, 0.6667, 0.1086], ["Ga", 0.8333, 0.1667, 0.1086], ["N", 0.1667, 0.6667, 0.1219], ["N", 0.3333, 1.0, 0.1219], ["N", 0.1667, 0.1667, 0.1219], ["N", 0.3333, 0.5, 0.1219], ["N", 0.5, 0.8333, 0.1219], ["N", 0.5, 0.3333, 0.1219], ["N", 0.6667, 0.6667, 0.1219], ["N", 0.8333, 1.0, 0.1219], ["N", 0.6667, 0.1667, 0.1219], ["N", 0.8333, 0.5, 0.1219], ["N", 0.0, 0.8333, 0.1219], ["N", 1.0, 0.3333, 0.1219], ["Ga", 0.1667, 0.6667, 0.1628], ["Ga", 0.3333, 1.0, 0.1628], ["Ga", 0.1667, 0.1667, 0.1628], ["Ga", 0.3333, 0.5, 0.1628], ["Ga", 0.5, 0.8333, 0.1628], ["Ga", 0.5, 0.3333, 0.1628], ["Ga", 0.6667, 0.6667, 0.1628], ["Ga", 0.8333, 1.0, 0.1628], ["Ga", 0.6667, 0.1667, 0.1628], ["Ga", 0.8333, 0.5, 0.1628], ["Ga", 0.0, 0.8333, 0.1628], ["Ga", 1.0, 0.3333, 0.1628], ["N", 0.0, 0.5, 0.1762], ["N", 0.1667, 0.8333, 0.1762], ["N", 0.0, 0.0, 0.1762], ["N", 0.1667, 0.3333, 0.1762], ["N", 0.3333, 0.6667, 0.1762], ["N", 0.3333, 0.1667, 0.1762], ["N", 0.5, 0.5, 0.1762], ["N", 0.6667, 0.8333, 0.1762], ["N", 0.5, 0.0, 0.1762], ["N", 0.6667, 0.3333, 0.1762], ["N", 0.8333, 0.6667, 0.1762], ["N", 0.8333, 0.1667, 0.1762], ["Ga", 0.0, 0.5, 0.2171], ["Ga", 0.1667, 0.8333, 0.2171], ["Ga", 0.0, 0.0, 0.2171], ["Ga", 0.1667, 0.3333, 0.2171], ["Ga", 0.3333, 0.6667, 0.2171], ["Ga", 0.3333, 0.1667, 0.2171], ["Ga", 0.5, 0.5, 0.2171], ["Ga", 0.6667, 0.8333, 0.2171], ["Ga", 0.5, 0.0, 0.2171], ["Ga", 0.6667, 0.3333, 0.2171], ["Ga", 0.8333, 0.6667, 0.2171], ["Ga", 0.8333, 0.1667, 0.2171], ["N", 0.1667, 0.6667, 0.2305], ["N", 0.3333, 1.0, 0.2305], ["N", 0.1667, 0.1667, 0.2305], ["N", 0.3333, 0.5, 0.2305], ["N", 0.5, 0.8333, 0.2305], ["N", 0.5, 0.3333, 0.2305], ["N", 0.6667, 0.6667, 0.2305], ["N", 0.8333, 1.0, 0.2305], ["N", 0.6667, 0.1667, 0.2305], ["N", 0.8333, 0.5, 0.2305], ["N", 0.0, 0.8333, 0.2305], ["N", 1.0, 0.3333, 0.2305], ["H", 0.3333, 1.0, 0.2518], ["H", 0.1667, 0.1667, 0.2518], ["H", 0.3333, 0.5, 0.2518], ["H", 0.5, 0.8333, 0.2518], ["H", 0.6667, 0.6667, 0.2518], ["H", 0.6667, 0.1667, 0.2518], ["H", 0.8333, 0.5, 0.2518], ["H", 0.0, 0.8333, 0.2518], ["H", 1.0, 0.3333, 0.2518], ["O", 0.8974, 0.6141, 0.6786], ["O", 0.6921, 0.374, 0.8528], ["Y", 0.3331, 0.4473, 0.647], ["O", 0.9688, 0.4647, 0.8483], ["Zr", 0.9668, 0.6596, 0.9393], ["O", 0.9307, 0.9841, 0.7311], ["O", 0.1311, 0.6213, 0.9189], ["Y", 0.852, 0.2848, 0.7544], ["O", 0.6654, 0.3471, 0.6268], ["O", 0.8403, 0.5016, 0.8993], ["Zr", 0.6319, 0.4713, 0.8831], ["O", 0.449, 0.1063, 0.6866], ["O", 0.8496, 0.0084, 0.9021], ["O", 0.8046, 0.1329, 0.6265], ["Y", 0.6747, 0.9864, 0.8259], ["O", 0.4806, 0.699, 0.7381], ["O", 0.8501, 0.3618, 0.7957], ["O", 0.1103, 0.9376, 0.6764], ["O", 0.9657, 0.5089, 0.9644], ["Y", 0.6517, 0.6615, 0.8184], ["Y", 0.9209, 0.8177, 0.7023], ["O", 0.0176, 0.7977, 0.9035], ["O", 0.1829, 0.8485, 0.8541], ["O", 0.1412, 0.289, 0.8428], ["Y", 0.2641, 0.7397, 0.8192], ["O", 0.6438, 0.2808, 0.7309], ["Y", 0.0385, 0.1779, 0.8788], ["O", 0.83, 0.6781, 0.9616], ["O", 0.3248, 0.1877, 0.6244], ["Y", 0.4374, 0.7969, 0.6541], ["O", 0.6489, 0.3026, 0.962], ["Zr", 0.2561, 0.9231, 0.7084], ["O", 0.0318, 0.6761, 0.8066], ["O", 0.8777, 0.1143, 0.7957], ["Y", 0.0224, 0.8566, 0.8255], ["O", 0.9781, 0.3257, 0.8988], ["Y", 0.5468, 0.6619, 0.9412], ["O", 0.1893, 0.1477, 0.9035], ["O", 0.1301, 0.2985, 0.6272], ["Y", 0.9966, 0.3089, 0.8207], ["O", 0.6055, 0.4442, 0.6881], ["O", 0.3435, 0.9899, 0.9104], ["O", 0.0255, 0.9804, 0.8608], ["Y", 0.487, 0.854, 0.7648], ["O", 0.4813, 0.4733, 0.9632], ["Y", 0.8239, 0.8283, 0.8823], ["O", 0.6469, 0.8124, 0.8523], ["O", 0.2877, 0.6524, 0.8588], ["Zr", 0.8376, 0.9662, 0.7677], ["O", 0.2593, 0.2521, 0.6758], ["Zr", 0.5159, 0.174, 0.9356], ["Zr", 0.7915, 0.4571, 0.707], ["Y", 0.7154, 0.0223, 0.9324], ["O", 0.8326, 0.6862, 0.8452], ["O", 0.7714, 0.6399, 0.7294], ["O", 0.6389, 0.9624, 0.6754], ["Zr", 0.7844, 0.9505, 0.6513], ["O", 0.6826, 0.8577, 0.9623], ["O", 0.003, 0.4959, 0.6284], ["Y", 0.3224, 0.319, 0.934], ["O", 0.5056, 0.3206, 0.9084], ["O", 0.1693, 0.3309, 0.9614], ["Y", 0.9275, 0.6743, 0.7622], ["O", 0.4733, 0.9772, 0.6245], ["O", 0.8609, 0.1895, 0.9599], ["O", 0.6385, 0.8247, 0.6245], ["O", 0.3125, 0.6281, 0.6255], ["O", 0.2447, 0.0942, 0.7251], ["Y", 0.442, 0.2707, 0.7142], ["Y", 0.6192, 0.0855, 0.7084], ["O", 0.4167, 0.94, 0.7319], ["Zr", 0.4485, 0.6477, 0.8776], ["O", 0.9588, 0.986, 0.6242], ["O", 0.2579, 0.7913, 0.6775], ["O", 0.2865, 0.6468, 0.781], ["O", 0.3628, 0.4115, 0.7276], ["O", 0.0805, 0.7987, 0.7299], ["Y", 0.0758, 0.6347, 0.8774], ["O", 0.6676, 0.6455, 0.9041], ["Y", 0.3285, 0.8057, 0.935], ["O", 0.0611, 0.3156, 0.7433], ["Y", 0.7058, 0.559, 0.6471], ["O", 0.973, 0.11, 0.6732], ["O", 0.466, 0.9179, 0.8102], ["Y", 0.4897, 0.1584, 0.6429], ["O", 0.5062, 0.9999, 0.9583], ["Zr", 0.8056, 0.3045, 0.8797], ["O", 0.3612, 0.6705, 0.9626], ["O", 0.5169, 0.5053, 0.6238], ["Y", 0.112, 0.1823, 0.7137], ["Y", 0.0361, 0.3921, 0.941], ["O", 0.505, 0.7961, 0.909], ["O", 0.372, 0.5076, 0.9077], ["Y", 0.2631, 0.525, 0.7424], ["Zr", 0.1835, 0.9746, 0.8892], ["O", 0.3511, 0.165, 0.9595], ["O", 0.735, 0.5548, 0.794], ["O", 0.7079, 0.0432, 0.7484], ["O", 0.4182, 0.6104, 0.6778], ["Zr", 0.8328, 0.4947, 0.8209], ["O", 0.6591, 0.8347, 0.7912], ["O", 0.922, 0.4961, 0.7398], ["O", 0.5259, 0.5303, 0.8549], ["O", 0.9249, 0.8606, 0.7865], ["Y", 0.0719, 0.7124, 0.6477], ["Y", 0.5647, 0.619, 0.7083], ["O", 0.8805, 0.679, 0.6222], ["O", 0.1676, 0.9018, 0.6233], ["O", 0.8239, 0.1739, 0.8511], ["O", 0.7436, 0.7684, 0.6747], ["Zr", 0.1379, 0.0841, 0.6472], ["Y", 0.9442, 0.3011, 0.651], ["O", 0.824, 0.3018, 0.6903], ["O", 0.1439, 0.8039, 0.9602], ["O", 0.6653, 0.1704, 0.9074]]}, "structure_after_r2scan": {"lattice_angstrom": [[9.567, 5.524, 0.0], [-9.567, 5.524, 0.0], [0.0, 0.0, 47.851]], "sites_fractional": [["Ga", 0.9965, 0.4975, 0.5879], ["Ga", 0.1675, 0.8428, 0.5858], ["Ga", 0.9896, 0.9928, 0.5858], ["Ga", 0.156, 0.3254, 0.5874], ["Ga", 0.325, 0.662, 0.5875], ["Ga", 0.3278, 0.1665, 0.5853], ["Ga", 0.5008, 0.4993, 0.5859], ["Ga", 0.6578, 0.8279, 0.5862], ["Ga", 0.4952, 0.9959, 0.5865], ["Ga", 0.6674, 0.3364, 0.5874], ["Ga", 0.841, 0.6694, 0.585], ["Ga", 0.8243, 0.1585, 0.5869], ["N", 0.1615, 0.6672, 0.5739], ["N", 0.3354, 0.005, 0.572], ["N", 0.1586, 0.1621, 0.5732], ["N", 0.3275, 0.4941, 0.5744], ["N", 0.4918, 0.8278, 0.573], ["N", 0.4983, 0.332, 0.573], ["N", 0.6681, 0.6661, 0.5732], ["N", 0.825, 0.9948, 0.5726], ["N", 0.6627, 0.1661, 0.5738], ["N", 0.8326, 0.4974, 0.5727], ["N", 0.9998, 0.8366, 0.5712], ["N", 0.9929, 0.3287, 0.5739], ["Ga", 0.1658, 0.6667, 0.5329], ["Ga", 0.334, 0.0008, 0.5318], ["Ga", 0.1655, 0.1661, 0.5323], ["Ga", 0.3323, 0.4992, 0.5329], ["Ga", 0.4986, 0.8326, 0.5323], ["Ga", 0.5003, 0.3331, 0.5323], ["Ga", 0.6673, 0.667, 0.5323], ["Ga", 0.8323, 0.9995, 0.5321], ["Ga", 0.6661, 0.1669, 0.5328], ["Ga", 0.8334, 0.4992, 0.5323], ["Ga", 0.0002, 0.8341, 0.5314], ["Ga", 0.9989, 0.3329, 0.5328], ["N", 0.0, 0.5, 0.5187], ["N", 0.1667, 0.8333, 0.5187], ["N", 0.0, 0.0, 0.5187], ["N", 0.1667, 0.3333, 0.5187], ["N", 0.3333, 0.6667, 0.5187], ["N", 0.3333, 0.1667, 0.5187], ["N", 0.5, 0.5, 0.5187], ["N", 0.6667, 0.8333, 0.5187], ["N", 0.5, 0.0, 0.5187], ["N", 0.6667, 0.3333, 0.5187], ["N", 0.8333, 0.6667, 0.5187], ["N", 0.8333, 0.1667, 0.5187], ["Ga", 0.0, 0.5, 0.4778], ["Ga", 0.1667, 0.8333, 0.4778], ["Ga", 0.0, 0.0, 0.4778], ["Ga", 0.1667, 0.3333, 0.4778], ["Ga", 0.3333, 0.6667, 0.4778], ["Ga", 0.3333, 0.1667, 0.4778], ["Ga", 0.5, 0.5, 0.4778], ["Ga", 0.6667, 0.8333, 0.4778], ["Ga", 0.5, 0.0, 0.4778], ["Ga", 0.6667, 0.3333, 0.4778], ["Ga", 0.8333, 0.6667, 0.4778], ["Ga", 0.8333, 0.1667, 0.4778], ["N", 0.1667, 0.6667, 0.4644], ["N", 0.3333, 1.0, 0.4644], ["N", 0.1667, 0.1667, 0.4644], ["N", 0.3333, 0.5, 0.4644], ["N", 0.5, 0.8333, 0.4644], ["N", 0.5, 0.3333, 0.4644], ["N", 0.6667, 0.6667, 0.4644], ["N", 0.8333, 1.0, 0.4644], ["N", 0.6667, 0.1667, 0.4644], ["N", 0.8333, 0.5, 0.4644], ["N", 0.0, 0.8333, 0.4644], ["N", 1.0, 0.3333, 0.4644], ["Ga", 0.1667, 0.6667, 0.4235], ["Ga", 0.3333, 1.0, 0.4235], ["Ga", 0.1667, 0.1667, 0.4235], ["Ga", 0.3333, 0.5, 0.4235], ["Ga", 0.5, 0.8333, 0.4235], ["Ga", 0.5, 0.3333, 0.4235], ["Ga", 0.6667, 0.6667, 0.4235], ["Ga", 0.8333, 1.0, 0.4235], ["Ga", 0.6667, 0.1667, 0.4235], ["Ga", 0.8333, 0.5, 0.4235], ["Ga", 0.0, 0.8333, 0.4235], ["Ga", 1.0, 0.3333, 0.4235], ["N", 0.0, 0.5, 0.4102], ["N", 0.1667, 0.8333, 0.4102], ["N", 0.0, 0.0, 0.4102], ["N", 0.1667, 0.3333, 0.4102], ["N", 0.3333, 0.6667, 0.4102], ["N", 0.3333, 0.1667, 0.4102], ["N", 0.5, 0.5, 0.4102], ["N", 0.6667, 0.8333, 0.4102], ["N", 0.5, 0.0, 0.4102], ["N", 0.6667, 0.3333, 0.4102], ["N", 0.8333, 0.6667, 0.4102], ["N", 0.8333, 0.1667, 0.4102], ["Ga", 0.0, 0.5, 0.3693], ["Ga", 0.1667, 0.8333, 0.3693], ["Ga", 0.0, 0.0, 0.3693], ["Ga", 0.1667, 0.3333, 0.3693], ["Ga", 0.3333, 0.6667, 0.3693], ["Ga", 0.3333, 0.1667, 0.3693], ["Ga", 0.5, 0.5, 0.3693], ["Ga", 0.6667, 0.8333, 0.3693], ["Ga", 0.5, 0.0, 0.3693], ["Ga", 0.6667, 0.3333, 0.3693], ["Ga", 0.8333, 0.6667, 0.3693], ["Ga", 0.8333, 0.1667, 0.3693], ["N", 0.1667, 0.6667, 0.3559], ["N", 0.3333, 1.0, 0.3559], ["N", 0.1667, 0.1667, 0.3559], ["N", 0.3333, 0.5, 0.3559], ["N", 0.5, 0.8333, 0.3559], ["N", 0.5, 0.3333, 0.3559], ["N", 0.6667, 0.6667, 0.3559], ["N", 0.8333, 1.0, 0.3559], ["N", 0.6667, 0.1667, 0.3559], ["N", 0.8333, 0.5, 0.3559], ["N", 0.0, 0.8333, 0.3559], ["N", 1.0, 0.3333, 0.3559], ["H", 0.3333, 1.0, 0.3346], ["H", 0.1667, 0.1667, 0.3346], ["H", 0.3333, 0.5, 0.3346], ["H", 0.5, 0.8333, 0.3346], ["H", 0.6667, 0.6667, 0.3346], ["H", 0.6667, 0.1667, 0.3346], ["H", 0.8333, 0.5, 0.3346], ["H", 0.0, 0.8333, 0.3346], ["H", 1.0, 0.3333, 0.3346], ["Ga", 0.9998, 0.5064, 0.0024], ["Ga", 0.1706, 0.8332, 0.9986], ["Ga", 0.0041, 0.0019, 0.0065], ["Ga", 0.1735, 0.3372, 0.9995], ["Ga", 0.3422, 0.6675, 0.0001], ["Ga", 0.3435, 0.1681, 0.9976], ["Ga", 0.501, 0.4957, 0.001], ["Ga", 0.673, 0.8407, 0.0004], ["Ga", 0.5087, 0.0032, 0.9982], ["Ga", 0.6707, 0.3348, 0.9994], ["Ga", 0.8311, 0.6675, 0.9994], ["Ga", 0.8414, 0.1746, 0.9981], ["N", 0.1734, 0.6697, 0.0133], ["N", 0.338, 0.9998, 0.0117], ["N", 0.1746, 0.1687, 0.0122], ["N", 0.3365, 0.4998, 0.0142], ["N", 0.5059, 0.8386, 0.0136], ["N", 0.5033, 0.331, 0.0139], ["N", 0.6674, 0.6697, 0.0132], ["N", 0.8402, 0.0077, 0.0138], ["N", 0.6731, 0.168, 0.0128], ["N", 0.8316, 0.5032, 0.0142], ["N", 0.0034, 0.8336, 0.0131], ["N", 0.0065, 0.3391, 0.013], ["Ga", 0.1683, 0.6674, 0.0541], ["Ga", 0.3346, 0.0002, 0.0532], ["Ga", 0.1702, 0.1691, 0.0543], ["Ga", 0.3338, 0.5004, 0.0544], ["Ga", 0.5004, 0.8345, 0.054], ["Ga", 0.5007, 0.3328, 0.0541], ["Ga", 0.6665, 0.6668, 0.054], ["Ga", 0.8324, 0.0013, 0.0548], ["Ga", 0.6672, 0.1666, 0.0536], ["Ga", 0.8319, 0.4997, 0.0545], ["Ga", 0.0004, 0.8313, 0.0546], ["Ga", 0.0006, 0.3337, 0.0539], ["N", 0.0, 0.5, 0.0677], ["N", 0.1667, 0.8333, 0.0677], ["N", 0.0, 0.0, 0.0677], ["N", 0.1667, 0.3333, 0.0677], ["N", 0.3333, 0.6667, 0.0677], ["N", 0.3333, 0.1667, 0.0677], ["N", 0.5, 0.5, 0.0677], ["N", 0.6667, 0.8333, 0.0677], ["N", 0.5, 0.0, 0.0677], ["N", 0.6667, 0.3333, 0.0677], ["N", 0.8333, 0.6667, 0.0677], ["N", 0.8333, 0.1667, 0.0677], ["Ga", 0.0, 0.5, 0.1086], ["Ga", 0.1667, 0.8333, 0.1086], ["Ga", 0.0, 0.0, 0.1086], ["Ga", 0.1667, 0.3333, 0.1086], ["Ga", 0.3333, 0.6667, 0.1086], ["Ga", 0.3333, 0.1667, 0.1086], ["Ga", 0.5, 0.5, 0.1086], ["Ga", 0.6667, 0.8333, 0.1086], ["Ga", 0.5, 0.0, 0.1086], ["Ga", 0.6667, 0.3333, 0.1086], ["Ga", 0.8333, 0.6667, 0.1086], ["Ga", 0.8333, 0.1667, 0.1086], ["N", 0.1667, 0.6667, 0.1219], ["N", 0.3333, 1.0, 0.1219], ["N", 0.1667, 0.1667, 0.1219], ["N", 0.3333, 0.5, 0.1219], ["N", 0.5, 0.8333, 0.1219], ["N", 0.5, 0.3333, 0.1219], ["N", 0.6667, 0.6667, 0.1219], ["N", 0.8333, 1.0, 0.1219], ["N", 0.6667, 0.1667, 0.1219], ["N", 0.8333, 0.5, 0.1219], ["N", 0.0, 0.8333, 0.1219], ["N", 1.0, 0.3333, 0.1219], ["Ga", 0.1667, 0.6667, 0.1628], ["Ga", 0.3333, 1.0, 0.1628], ["Ga", 0.1667, 0.1667, 0.1628], ["Ga", 0.3333, 0.5, 0.1628], ["Ga", 0.5, 0.8333, 0.1628], ["Ga", 0.5, 0.3333, 0.1628], ["Ga", 0.6667, 0.6667, 0.1628], ["Ga", 0.8333, 1.0, 0.1628], ["Ga", 0.6667, 0.1667, 0.1628], ["Ga", 0.8333, 0.5, 0.1628], ["Ga", 0.0, 0.8333, 0.1628], ["Ga", 1.0, 0.3333, 0.1628], ["N", 0.0, 0.5, 0.1762], ["N", 0.1667, 0.8333, 0.1762], ["N", 0.0, 0.0, 0.1762], ["N", 0.1667, 0.3333, 0.1762], ["N", 0.3333, 0.6667, 0.1762], ["N", 0.3333, 0.1667, 0.1762], ["N", 0.5, 0.5, 0.1762], ["N", 0.6667, 0.8333, 0.1762], ["N", 0.5, 0.0, 0.1762], ["N", 0.6667, 0.3333, 0.1762], ["N", 0.8333, 0.6667, 0.1762], ["N", 0.8333, 0.1667, 0.1762], ["Ga", 0.0, 0.5, 0.2171], ["Ga", 0.1667, 0.8333, 0.2171], ["Ga", 0.0, 0.0, 0.2171], ["Ga", 0.1667, 0.3333, 0.2171], ["Ga", 0.3333, 0.6667, 0.2171], ["Ga", 0.3333, 0.1667, 0.2171], ["Ga", 0.5, 0.5, 0.2171], ["Ga", 0.6667, 0.8333, 0.2171], ["Ga", 0.5, 0.0, 0.2171], ["Ga", 0.6667, 0.3333, 0.2171], ["Ga", 0.8333, 0.6667, 0.2171], ["Ga", 0.8333, 0.1667, 0.2171], ["N", 0.1667, 0.6667, 0.2305], ["N", 0.3333, 1.0, 0.2305], ["N", 0.1667, 0.1667, 0.2305], ["N", 0.3333, 0.5, 0.2305], ["N", 0.5, 0.8333, 0.2305], ["N", 0.5, 0.3333, 0.2305], ["N", 0.6667, 0.6667, 0.2305], ["N", 0.8333, 1.0, 0.2305], ["N", 0.6667, 0.1667, 0.2305], ["N", 0.8333, 0.5, 0.2305], ["N", 0.0, 0.8333, 0.2305], ["N", 1.0, 0.3333, 0.2305], ["H", 0.3333, 1.0, 0.2518], ["H", 0.1667, 0.1667, 0.2518], ["H", 0.3333, 0.5, 0.2518], ["H", 0.5, 0.8333, 0.2518], ["H", 0.6667, 0.6667, 0.2518], ["H", 0.6667, 0.1667, 0.2518], ["H", 0.8333, 0.5, 0.2518], ["H", 0.0, 0.8333, 0.2518], ["H", 1.0, 0.3333, 0.2518], ["O", 0.9087, 0.6239, 0.6784], ["O", 0.7136, 0.3877, 0.8533], ["Y", 0.3346, 0.468, 0.647], ["O", 0.9906, 0.4779, 0.8483], ["Zr", 0.9784, 0.6654, 0.9388], ["O", 0.9369, 0.9857, 0.7315], ["O", 0.1453, 0.6284, 0.9198], ["Y", 0.8679, 0.2991, 0.7543], ["O", 0.664, 0.3501, 0.6265], ["O", 0.8601, 0.5134, 0.9], ["Zr", 0.6483, 0.4817, 0.8832], ["O", 0.4609, 0.1242, 0.6884], ["O", 0.8695, 0.0173, 0.9025], ["O", 0.8105, 0.1344, 0.6257], ["Y", 0.6867, 0.9966, 0.8262], ["O", 0.4909, 0.7183, 0.7369], ["O", 0.8775, 0.3832, 0.7954], ["O", 0.127, 0.9787, 0.679], ["O", 0.9764, 0.5151, 0.9644], ["Y", 0.6793, 0.6804, 0.8171], ["Y", 0.933, 0.8242, 0.7011], ["O", 0.0365, 0.8094, 0.9039], ["O", 0.2, 0.8573, 0.8543], ["O", 0.1546, 0.2938, 0.8422], ["Y", 0.2813, 0.7505, 0.8199], ["O", 0.6647, 0.2932, 0.733], ["Y", 0.0567, 0.1877, 0.8787], ["O", 0.839, 0.6817, 0.9611], ["O", 0.3198, 0.1828, 0.6247], ["Y", 0.442, 0.8127, 0.6546], ["O", 0.6615, 0.3123, 0.9618], ["Zr", 0.2687, 0.9432, 0.7084], ["O", 0.0517, 0.6929, 0.8057], ["O", 0.8878, 0.123, 0.7957], ["Y", 0.0447, 0.8729, 0.8247], ["O", 0.998, 0.3383, 0.8982], ["Y", 0.5658, 0.6689, 0.9413], ["O", 0.2087, 0.159, 0.9028], ["O", 0.1345, 0.3013, 0.6269], ["Y", 0.0098, 0.3164, 0.8207], ["O", 0.6155, 0.4505, 0.6892], ["O", 0.3611, 0.9965, 0.9101], ["O", 0.045, 0.9912, 0.8606], ["Y", 0.4969, 0.8687, 0.7648], ["O", 0.4933, 0.4792, 0.9633], ["Y", 0.8468, 0.8389, 0.8821], ["O", 0.6694, 0.8259, 0.8523], ["O", 0.3134, 0.6676, 0.8596], ["Zr", 0.8428, 0.9734, 0.7676], ["O", 0.2554, 0.2808, 0.6764], ["Zr", 0.5304, 0.1817, 0.9354], ["Zr", 0.8035, 0.4687, 0.7068], ["Y", 0.7265, 0.024, 0.9315], ["O", 0.8577, 0.6994, 0.8447], ["O", 0.7846, 0.649, 0.729], ["O", 0.6452, 0.9714, 0.6753], ["Zr", 0.787, 0.9534, 0.6509], ["O", 0.696, 0.8648, 0.9626], ["O", 0.0029, 0.4893, 0.6269], ["Y", 0.3369, 0.3281, 0.9337], ["O", 0.522, 0.3289, 0.9081], ["O", 0.1793, 0.336, 0.9609], ["Y", 0.9399, 0.6833, 0.7616], ["O", 0.4861, 0.9929, 0.6249], ["O", 0.8678, 0.1914, 0.96], ["O", 0.64, 0.8272, 0.6245], ["O", 0.3101, 0.6431, 0.6261], ["O", 0.2623, 0.116, 0.7274], ["Y", 0.4651, 0.2871, 0.7194], ["Y", 0.6309, 0.0971, 0.7085], ["O", 0.4277, 0.9577, 0.7324], ["Zr", 0.4753, 0.6632, 0.8775], ["O", 0.9657, 0.9892, 0.6249], ["O", 0.2636, 0.8096, 0.6777], ["O", 0.3057, 0.6585, 0.782], ["O", 0.4012, 0.4379, 0.7314], ["O", 0.0926, 0.8158, 0.7299], ["Y", 0.0988, 0.6443, 0.878], ["O", 0.6882, 0.6576, 0.904], ["Y", 0.3431, 0.8124, 0.9354], ["O", 0.0777, 0.3265, 0.7421], ["Y", 0.7077, 0.5625, 0.6473], ["O", 0.9702, 0.1209, 0.6728], ["O", 0.4789, 0.9311, 0.8106], ["Y", 0.4897, 0.1661, 0.644], ["O", 0.5178, 0.0068, 0.9585], ["Zr", 0.8233, 0.3161, 0.88], ["O", 0.3765, 0.6766, 0.9626], ["O", 0.5158, 0.5079, 0.6245], ["Y", 0.1169, 0.184, 0.7138], ["Y", 0.0407, 0.3925, 0.9413], ["O", 0.5274, 0.8091, 0.9097], ["O", 0.3977, 0.5192, 0.9072], ["Y", 0.2844, 0.5335, 0.7445], ["Zr", 0.202, 0.9843, 0.889], ["O", 0.3633, 0.1719, 0.9591], ["O", 0.7485, 0.5582, 0.7942], ["O", 0.7201, 0.0542, 0.7485], ["O", 0.4276, 0.6258, 0.6781], ["Zr", 0.8559, 0.5123, 0.8213], ["O", 0.6647, 0.8442, 0.7911], ["O", 0.939, 0.5093, 0.7389], ["O", 0.5514, 0.5457, 0.8544], ["O", 0.9181, 0.8585, 0.7886], ["Y", 0.0789, 0.701, 0.646], ["Y", 0.5768, 0.6325, 0.7083], ["O", 0.8819, 0.6749, 0.6221], ["O", 0.177, 0.8814, 0.6225], ["O", 0.8382, 0.1843, 0.8512], ["O", 0.7522, 0.7745, 0.6742], ["Zr", 0.1399, 0.1141, 0.6483], ["Y", 0.943, 0.3008, 0.651], ["O", 0.8251, 0.309, 0.6893], ["O", 0.1563, 0.8106, 0.9602], ["O", 0.6842, 0.181, 0.9077]]}, "definitions": "The barrier for holes is the channel's valence edge less the insulator's, and that for electrons is the insulator's conduction edge less the channel's. By our own rule, the glass's valence edge passes over one filled level for every 20 anions, which in oxides usually puts it 0.2 to 0.7 eV under the highest, and with nitrogen can put it further. Its conduction edge passes over up to as many empty levels that are spread over fewer than ten atoms.", "run_times": ["r²SCAN and HSE06 on the channel's crystal (4 atoms): 11 s on 16 vCPUs (Intel Xeon).", "melt, quench and vibrations of the glass with PET-MAD, 6 runs (98 atoms): 1,967 to 2,085 s each on 4 vCPUs (AMD EPYC).", "r²SCAN relaxation of the glass in the DFT code, 6 runs (98 atoms): 103 to 769 s each on 16 vCPUs (AMD EPYC, Intel Xeon).", "levels of the glass in the DFT code, once with HSE06 and twice with dielectric-dependent PBE0, 6 runs (98 atoms): 238 to 758 s each on 16 vCPUs (AMD EPYC, Intel Xeon).", "melt and quench of the insulator on the channel with PET-MAD, 10 runs (283 atoms): 1,321 to 1,735 s each on 16 vCPUs (AMD EPYC).", "r²SCAN relaxation of the stack in the DFT code, 10 runs (373 atoms): 359 to 1,157 s each on 16 vCPUs (AMD EPYC, Intel Xeon)."]}